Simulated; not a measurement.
{"formula": "Bi2Se3", "space_group": "R-3m", "property": "a dopant's or impurity's charge states, levels and formation energy", "of": {"defect": "Pb on Bi's site"}, "series": ["Guests on Bi's site in Bi2Se3 (R-3m)", "Pb on Bi's site in different crystals"], "results": {"r²SCAN+rVV10": {"method": {"name": "r²SCAN+rVV10 supercell at one k-point, searched from several starting structures in PBEsol, corrected for its size, and set against HSE06's band edges, with the energies of the states that are stable or nearly so from a larger supercell of 95 atoms at four k-points", "program": "VASP 6.6.1 for the supercells and the alignment of the band edges, and our DFT code for the host's permittivities, gap in HSE06 and competing phases, with our own scripts for the search, the relaxations and the size correction", "known_error": "As it's run here, 23 levels of single acceptors were 0.20 eV from measured ones on average, or 48% of their mean depth, and mostly too deep. It gave no value for 1 more, which may be the harder ones. For impurities of all sorts it missed our pass mark in Ge, since it lacked over a fifth of the levels and it often mistook the change from one guest to another: 29 levels were 24% of the gap off on average, and mostly too high. The tests of the method as it's run here weren't blind: the calculation, and our rules for which values count, were refined after results on those cases had been seen, though nothing was fitted to them. With earlier builds and no larger supercell, a blind test missed our pass mark on 15 acceptors, whose depths were 0.20 eV from measured ones on average (75% of the mean depth), and mostly too large. Formation energies were checked only for 8 interstitial 3d metals in Si, and were 0.43 eV (16%) from measured ones on average, and mostly too low.", "formation_energies": "They are VASP's, all shifted by under 0.01 eV, which is our DFT code's difference from it on single points at a charge of −1, each with its own elements. That is because VASP's PAW files here are lighter."}, "values": {"host_band_gap_in_HSE06_eV": 0.81, "stable_charges": [0, -1], "transition_levels": [{"charges": "0/-1", "rests_on": "a hydrogen-like model with r²SCAN's band mass", "above_valence_band_eV": 0.0, "below_conduction_band_eV": 0.81, "kind": "shallow acceptor"}], "formation_energy_with_fermi_level_at_valence_band_top_eV": {"+1": 0.81, "0": 0.61, "-1": 0.61}, "formation_energy_with_fermi_level_in_mid_gap_eV": 0.21, "growth_for_these_energies": {"favours_the_defect": "most", "chemical_potentials_from_elements_at_0_K_eV": {"Pb": -1.33, "Bi": -1.09}, "in_equilibrium_with": ["elemental Se", "solid PbSe from the Materials Project"]}}, "bader_charges": {"method": "Bader's partition of r²SCAN+rVV10's density in our DFT code, on VASP's structures and spins, in units of e. They are usually much smaller than formal charges.", "by_the_cell's_charge": {"−1": {"guest": 0.9, "atom_that_it_replaces": 1.11, "nearest_neighbours": [{"element": "Se", "count": 6, "mean_charge": -0.81, "in_the_perfect_crystal": -0.78}]}}}, "second_code": {"method": "Our DFT code repeated the stable states in r²SCAN+rVV10 as single points on VASP's structures and spins, with its own PAW files and its own energies of the elements. It then searched each for a lower electronic state, with the spin free and the atoms held. The structures, the band edges, any change in a larger supercell and any hydrogen-like estimate are taken from the first calculation, so those aren't checked.", "formation_energy_from_the_elements_in_mid_gap": {"VASP_eV": -0.03, "dft_eV": -0.03}, "search_by_charge": {"−1": "It found no state more than 0.05 eV lower."}}}, "HSE06": {"method": {"name": "HSE06 supercell at one k-point, with the atoms relaxed from where r²SCAN+rVV10 left them after a search in PBEsol, and corrected for its size, with r²SCAN+rVV10's changes of energy in a larger supercell of 95 atoms at four k-points", "program": "Our DFT code, after the semilocal runs in VASP 6.6.1, with our own scripts for the search, the relaxations and the size correction", "known_error": "As it's run here, 22 levels of single acceptors were 0.12 eV from measured ones on average, or 29% of their mean depth. It gave no value for 2 more, which may be the harder ones. For impurities of all sorts it missed our pass mark in Ge, since it lacked over a fifth of the levels and it often mistook the change from one guest to another: 30 levels were 24% of the gap off on average, and mostly too high. The tests of the method as it's run here weren't blind: the calculation, and our rules for which values count, were refined after results on those cases had been seen, though nothing was fitted to them."}, "values": {"host_band_gap_eV": 0.84, "stable_charges": [1, -1], "further_charges_may_be_stable": true, "transition_levels": [{"charges": "+1/-1", "above_valence_band_eV": 0.03, "below_conduction_band_eV": 0.8}]}}, "DD-RSH-CAM": {"method": {"name": "DD-RSH-CAM supercell at one k-point, with the atoms relaxed from where r²SCAN+rVV10 left them after a search in PBEsol, and corrected for its size, with r²SCAN+rVV10's changes of energy in a larger supercell of 95 atoms at four k-points", "program": "Our DFT code, after the semilocal runs in VASP 6.6.1, with our own scripts for the search, the relaxations and the size correction", "known_error": "As it's run here, 20 levels of single acceptors were 0.53 eV from measured ones on average, or 122% of their mean depth, and mostly too deep. We count that as a miss. It gave no value for 4 more, which may be the harder ones. For impurities of all sorts it missed our pass mark in Ge, since it lacked over a fifth of the levels and it often mistook the change from one guest to another: 30 levels were 23% of the gap off on average, and mostly too high. The tests of the method as it's run here weren't blind: the calculation, and our rules for which values count, were refined after results on those cases had been seen, though nothing was fitted to them."}, "values": {"host_band_gap_eV": 0.75, "stable_charges": [0, -1], "transition_levels": [{"charges": "0/-1", "rests_on": "a hydrogen-like model with r²SCAN's band mass", "above_valence_band_eV": 0.0, "below_conduction_band_eV": 0.75, "kind": "shallow acceptor"}]}}}, "agreement": "The functionals r²SCAN+rVV10, HSE06 and DD-RSH-CAM agree that this defect can turn negative (an acceptor level), but not on whether it can also turn positive (a donor level): in r²SCAN+rVV10 and DD-RSH-CAM it is stable at a charge of 0 and −1; in HSE06 at +1 and −1. A level counts here however deep it is, and needn't dope the crystal. Further charges may be stable in HSE06. The one level that can be compared is (0/−1): r²SCAN+rVV10 and DD-RSH-CAM make it shallow by the same hydrogen-like model, and differ by under 1% of the gap. These results aren't independent: the hybrids start from r²SCAN+rVV10's structures and spins, or from each other's, and try no other charge, and r²SCAN+rVV10 takes HSE06's band edges.", "formation_energy_from_the_elements_in_mid_gap": {"about": "The guest comes from its element at 0 K, and any atom that it replaces returns to its own, so no compound limits their chemical potentials. The Fermi level is in the middle of HSE06's gap, and each method has its own lowest charge there. The elements have r²SCAN's structures and magnetic orders in each method, but for weak moments and moves worth under 0.05 eV, and any change that r²SCAN found in a larger supercell is added in each. Unless it's noted otherwise, the r²SCAN and rev-vdW-DF2 values are VASP's, shifted by our DFT code's difference from it on single points in r²SCAN. The HSE06 value comes from the same code and supercells as its levels, with no dispersion forces. The rev-vdW-DF2 value comes from single points in VASP on r²SCAN's structures and spins, at each charge within 0.5 eV of the lowest in r²SCAN. HSE06's and rev-vdW-DF2's formation energies haven't been checked against measurements.", "r²SCAN+rVV10": {"program": "VASP, shifted towards our DFT code", "charge": -1, "energy_eV": -0.03}, "HSE06": {"program": "our DFT code", "charge": -1, "energy_eV": 0.04, "by_charge_with_fermi_level_at_valence_band_top_eV": {"+1": 0.39, "−1": 0.46}}, "rev-vdW-DF2": {"program": "VASP, shifted towards our DFT code", "charge": -1, "energy_eV": 0.13}, "agreement": {"on_the_sign": "too near zero to tell", "spread_eV": 0.16}}, "explaining_quantities": {"about": "These are for the first supercell, and the charges that came out stable, except those whose energy is only an estimate. Each functional relaxes from the last one's structure, and stops once it's predicted to gain under 8 meV more (16 in r²SCAN, after its first step), so distances may be a few hundredths of an Å off its own minimum, or still the last one's. One k-point can split bonds that should be equal, by as much as 6% for a soft centre in a narrow gap, and so a splitting of that size doesn't show a real distortion. A guest's move off its site may be false too. Orbitals are Kohn–Sham ones at the supercell's one k-point, which misses the band edges, and count from that functional's own valence-band top with no correction for the cell's charge, so they aren't transition levels. The nearest atoms needn't all be bonded.", "host_band_edges_on_r²SCAN+rVV10's_structure_with_the_mean_potentials_aligned": {"r²SCAN+rVV10": {"valence_band_top_eV": 0.0, "conduction_band_bottom_eV": 0.59}, "HSE06": {"valence_band_top_eV": -0.17, "conduction_band_bottom_eV": 0.64}}, "host_static_permittivity_in_r²SCAN_principal_values": [14.5, 81.7, 81.7], "r²SCAN+rVV10": {"moments_and_shares": "within VASP's atomic spheres", "nearest_atoms_of_the_replaced_atom_Å": {"Se": [2.84, 2.85, 2.86, 3.07, 3.07, 3.07]}, "by_charge": {"-1": {"no_atom_moved_in_this_functional": true, "nearest_atoms_Å": {"Se": [2.95, 2.95, 2.95, 3.15, 3.15, 3.16]}, "guest_off_its_site_Å": 0.06, "largest_move_of_a_host_atom_Å": 0.15, "the_cell's_moment_μB": 0, "highest_filled_orbital": {"eV": -0.21, "percent_on_the_guest": 10}, "lowest_empty_orbital": {"eV": 1.14, "percent_on_the_guest": 1}}}}, "HSE06": {"moments_and_shares": "Hirshfeld's and Voronoi's, in our DFT code", "nearest_atoms_of_the_replaced_atom_Å": {"Se": [2.84, 2.84, 2.85, 3.06, 3.06, 3.07]}, "by_charge": {"+1": {"nearest_atoms_Å": {"Se": [2.88, 2.91, 2.92, 3.21, 3.25, 3.48]}, "guest_off_its_site_Å": 0.14, "largest_move_of_a_host_atom_Å": 0.72, "the_cell's_moment_μB": 0, "highest_filled_orbital": {"eV": -0.3, "percent_on_the_guest": 0}, "lowest_empty_orbital": {"eV": 1.21, "percent_on_the_guest": 5}}, "-1": {"nearest_atoms_Å": {"Se": [2.96, 2.96, 2.97, 3.16, 3.16, 3.17]}, "guest_off_its_site_Å": 0.07, "largest_move_of_a_host_atom_Å": 0.17, "the_cell's_moment_μB": 0, "highest_filled_orbital": {"eV": -0.22, "percent_on_the_guest": 6}, "lowest_empty_orbital": {"eV": 1.43, "percent_on_the_guest": 1}}}}, "DD-RSH-CAM": {"moments_and_shares": "Hirshfeld's and Voronoi's, in our DFT code", "nearest_atoms_of_the_replaced_atom_Å": {"Se": [2.84, 2.84, 2.85, 3.07, 3.07, 3.07]}, "by_charge": {"-1": {"nearest_atoms_Å": {"Se": [2.96, 2.96, 2.97, 3.16, 3.16, 3.17]}, "guest_off_its_site_Å": 0.07, "largest_move_of_a_host_atom_Å": 0.17, "the_cell's_moment_μB": 0, "highest_filled_orbital": {"eV": -0.24, "percent_on_the_guest": 7}, "lowest_empty_orbital": {"eV": 1.33, "percent_on_the_guest": 1}}}}}, "structure": {"host": {"relaxed_in": "r²SCAN+rVV10", "relaxed_by": "our DFT code", "cell": {"a": 4.145, "c": 29.28}, "sites": [["Bi", "6c", 0, 0, 0.3994], ["Se", "3a", 0, 0, 0], ["Se", "6c", 0, 0, 0.2143]], "starting_structure": "a measured one from the Crystallography Open Database"}, "defect_in_r²SCAN+rVV10": {"supercell_vectors_Å": [[-10.362, 3.589, 0.0], [-4.145, -4.786, -9.76], [-6.217, -5.982, 9.76]], "the_16_nearest_atoms_from_the_guest_by_charge_Å": {"-1": [["Se", -2.18, -1.24, 1.54], ["Se", 2.19, -1.24, 1.54], ["Se", 0.0, 2.52, 1.53], ["Se", 2.1, 1.21, -2.01], ["Se", -0.02, -2.42, -2.02], ["Se", -2.12, 1.21, -2.01], ["Bi", 2.07, -3.56, -0.05], ["Bi", 2.04, 3.59, -0.05], ["Bi", -2.09, -3.56, -0.05], ["Bi", -4.14, -0.02, -0.04], ["Bi", 4.13, -0.02, -0.05], ["Bi", -2.06, 3.59, -0.06], ["Bi", -0.02, 2.39, -3.89], ["Bi", 2.06, -1.19, -3.9], ["Bi", -2.08, -1.19, -3.9], ["Se", 0.0, -2.39, 4.28]]}}}, "notes": {"on all the methods": ["Charges from +1 to −1 were calculated, in a supercell of 50 atoms whose images lie 11.0 Å apart. There, at one mean-value k-point, away from Γ, VASP relaxed 37 defect structures with PBEsol, and then, with r²SCAN+rVV10, the best at each charge that the defect held. A relaxation stops, often at its first step in the second functional, once it is predicted to gain under 4 meV more in the first or 8 meV in the second (16 after its first step), and that gain is counted. One that runs out of steps may have up to 50 meV left. The size correction (after Kumagai and Oba) uses a static permittivity of 15 to 82 by axis. Of the structures in PBEsol, 20 began from random distortions, at charges of +1, 0 and −1. Where PBEsol left other forms near the best there, the lowest few were relaxed in r²SCAN+rVV10 too. That stage, with its finds carried to nearby charges, lowered the first supercell's own state by 0.37 eV at +1.", "Spin–orbit coupling is left out, and could move a level in the 6p shell of Pb by half an eV or more, though hardly one in its 6s shell.", "Only the nearest neighbours are listed, so longer bonds may be left out.", "Every value leaves out spin–orbit coupling, which in r²SCAN+rVV10 narrows the host's gap by 0.55 eV (91%).", "The host was relaxed with its symmetry kept. On a coarser k-mesh that both codes took, VASP's gap with the supercell's PAW files differs from our DFT code's in HSE06 by +0.001 eV (+0.1%), and in DD-RSH-CAM by +0.022 eV (+3.0%).", "DD-RSH-CAM's share of exact exchange comes from the electronic permittivity in r²SCAN, and wasn't made self-consistent. Fitted to the screening in the random-phase approximation on r²SCAN's bands, its inverse range is 1.19 Å⁻¹.", "Spin–orbit coupling closes the host's gap in r²SCAN, or nearly does, and may invert its bands, so that gap's change may understate how far the edges move.", "The search can still miss a lower structure. In 91 settled defects of a random sample, twelve further random starting structures at each charge that they held lowered the least energy at some Fermi level by over 0.1 eV in 11, in r²SCAN's first supercell. The median of those falls was 0.4 eV (17% of the gap), and the largest 1.9 eV. Counting unstable charges too, 27 of 424 states fell by over 0.1 eV. This record's values include no such further random structures.", "At a charge of +1, the stage with random starts replaced the search's earlier state, for a gain of under 0.5 eV. That earlier state didn't go on to any larger supercell or hybrid, where it could be the lower. ", "To scale any error here, 0.1 eV is 12% of this crystal's gap in HSE06. The tests and other runs of ours that the methods' notes cite mostly used earlier builds of the programs."], "on r²SCAN+rVV10": ["Aligned by the mean electrostatic potential, HSE06's valence-band top lies 0.17 eV below r²SCAN+rVV10's, and its conduction-band bottom 0.05 eV above r²SCAN+rVV10's, whose gap is 0.59 eV with the supercell's settings. Unless it is said below, a deep level stays put while those edges move, so its depth changes by that edge's shift.", "With r²SCAN+rVV10, VASP also relaxed the states that are stable or nearly so in a larger supercell, of 95 atoms whose images lie 14.3 Å apart, and corrected them likewise. That changed their energies by +0.22 eV at +1, +0.04 eV at 0 and +0.03 eV at −1. In that cell they and the perfect crystal were last relaxed with four k-points in place of one, which by itself changed their energies by up to 0.04 eV, except that a state with a trapped or a widely spread carrier kept one, and takes that change from a state without it. The results include those changes, while the structures are the first cell's. Any other charge takes the change of the nearest one that was repeated. Counting from the valence-band top, the first cell alone gave (0/−1) shallow, under 0.01 eV from the valence-band top by a hydrogen-like model.", "The level (0/−1) is shallow: no deeper state of its hole was found by a search that began in PBEsol, and a hydrogen-like model with a calculated band mass of 0.32 free-electron masses binds it by under 0.01 eV. No positive state was found to be stable in the gap (though the crossing (+1/−1) lies only 0.09 eV inside the valence band).", "At a charge of −1, it has 6 Se at 2.95 to 3.16 Å, where Bi had 6 Se at 2.85 to 3.08 Å.", "At a charge of +1 it or the atoms near it can rearrange, but the best such structure that was found misses being stable by 0.19 eV where it comes nearest: it has 6 Se at 2.88 to 3.42 Å, where Bi had 6 Se at 2.85 to 3.08 Å, and two Se have formed a bond of 2.41 Å.", "With the Fermi level less than 0.19 eV below the conduction-band bottom its energy is below zero, so it would form until it had pushed the Fermi level back.", "The chemical potentials rest on energies at 0 K in r²SCAN+rVV10, by our DFT code, of the elements, the host and any competing phases, each relaxed within its symmetry and searched for lower magnetic states in small cells. Those phases were picked from lists of known and predicted crystals by earlier calculations and learned potentials' estimates, so one may have been missed. Unmeasured cells that seem to be only the host with a little of the guest weren't counted."], "on HSE06": ["Our DFT code then relaxed the perfect cell and three of the defect's structures in HSE06, on the same lattice but without dispersion forces. The perfect cell's atoms moved by up to 0.03 Å, which gained 0.04 eV, and the defect's structures were given the same moves beforehand. The valence-band top and the gap of 0.84 eV are HSE06's by our DFT code for the crystal's own cell, whose atoms were relaxed likewise, but on a k-mesh and with its symmetry kept. That widened the gap by 0.03 eV.", "At each structure's end our DFT code searched for a lower electronic state, with the net spin free. The atoms were held in that search, so it can miss a state that is lower only once they have moved. For the states that count it found none more than 0.03 eV lower.", "With r²SCAN+rVV10, VASP also relaxed the states that are stable or nearly so in a larger supercell, of 95 atoms whose images lie 14.3 Å apart, and corrected them likewise. That changed their energies by +0.22 eV at +1, +0.04 eV at 0 and +0.03 eV at −1. In that cell they and the perfect crystal were last relaxed with four k-points in place of one, which by itself changed their energies by up to 0.04 eV, except that a state with a trapped or a widely spread carrier kept one, and takes that change from a state without it. HSE06 wasn't run in that cell, and its energies at those charges are given the same changes. Any other charge takes the change of the nearest one that was repeated.", "As the Fermi level rises through the gap, the defect's charge goes from +1 to −1. (+1/−1) lies 0.03 eV above the valence-band top and 0.80 eV below the conduction-band bottom. It takes more than one electron at once, but there the charge 0 lies 0.03 eV higher by a hydrogen-like estimate, so near that a negative U isn't shown.", "Counting from the valence-band top, the study from r²SCAN+rVV10's energies, in HSE06's gap of 0.81 eV on r²SCAN's structure, has (0/−1) shallow, under 0.01 eV from the valence-band top by a hydrogen-like model.", "At a charge of −1, it has 6 Se at 2.96 to 3.17 Å, where Bi had 6 Se at 2.84 to 3.07 Å. At a charge of +1, it has 6 Se at 2.88 to 3.48 Å, where Bi had 6 Se at 2.84 to 3.07 Å, and 2 Se atoms have moved 0.7 Å off their sites, and two Se have formed a bond of 2.35 Å.", "The defect's own relaxation in HSE06 gained 0.05 eV at +1, 0.00 eV at 0 and 0.01 eV at −1.", "A charge of 0 came out stable in r²SCAN, and here its energy is only an estimate, so the level that skips it may be false.", "The level (+1/−1) lies so near the valence-band top that the charge +1 may not be stable."], "on DD-RSH-CAM": ["Our DFT code then relaxed the perfect cell and three of the defect's structures in DD-RSH-CAM, on the same lattice but without dispersion forces. The perfect cell's atoms moved by up to 0.01 Å, which gained 0.01 eV, and the defect's structures were given the same moves beforehand. The valence-band top and the gap of 0.75 eV are DD-RSH-CAM's by our DFT code for the crystal's own cell, whose atoms were relaxed likewise, but on a k-mesh and with its symmetry kept. That widened the gap by 0.02 eV. DD-RSH-CAM's share of exact exchange falls from 100% at short range to 6% at long range, which is the inverse of the crystal's electronic permittivity, and is half way between at 0.4 Å.", "At each structure's end our DFT code searched for a lower electronic state, with the net spin free. The atoms were held in that search, so it can miss a state that is lower only once they have moved. For the states that count it found none more than 0.03 eV lower.", "With r²SCAN+rVV10, VASP also relaxed the states that are stable or nearly so in a larger supercell, of 95 atoms whose images lie 14.3 Å apart, and corrected them likewise. That changed their energies by +0.22 eV at +1, +0.04 eV at 0 and +0.03 eV at −1. In that cell they and the perfect crystal were last relaxed with four k-points in place of one, which by itself changed their energies by up to 0.04 eV, except that a state with a trapped or a widely spread carrier kept one, and takes that change from a state without it. DD-RSH-CAM wasn't run in that cell, and its energies at those charges are given the same changes. Any other charge takes the change of the nearest one that was repeated.", "As the Fermi level rises through the gap, the defect's charge goes from 0 to −1. (0/−1) is shallow: no deeper state of its hole was found, and a hydrogen-like model with a calculated band mass of 0.32 free-electron masses binds it by under 0.01 eV. No positive state was found to be stable in the gap (though the crossing (+1/−1) lies only 0.04 eV inside the valence band).", "Counting from the valence-band top, the study from r²SCAN+rVV10's energies, in HSE06's gap of 0.8 eV, has (0/−1) shallow, under 0.01 eV from the valence-band top by a hydrogen-like model.", "At a charge of −1, it has 6 Se at 2.96 to 3.17 Å, where Bi had 6 Se at 2.85 to 3.08 Å.", "At a charge of +1 it can rearrange, but the best such structure that was found misses being stable by 0.08 eV where it comes nearest: it has 6 Se at 2.88 to 3.44 Å, where Bi had 6 Se at 2.85 to 3.08 Å, and two Se have formed a bond of 2.39 Å.", "The defect's own relaxation in DD-RSH-CAM gained 0.02 eV at +1, 0.00 eV at 0 and 0.00 eV at −1.", "A shallow level's depth isn't the hybrid's own, since the model takes the mass and permittivity that the study in r²SCAN used."]}, "run_times": ["HSE06 single point, with a search for lower states, in our DFT code (50 atoms): 181 s on 8 vCPUs (AMD EPYC).", "HSE06 relaxation, with a search for lower states, in our DFT code, 4 runs (50 atoms): 203 to 1,700 s each on 8 vCPUs (AMD EPYC, Intel Xeon).", "HSE06 band edges of the host in our DFT code (5 atoms): 5 s on 16 vCPUs (AMD EPYC).", "HSE06 relaxation of the host's own cell in our DFT code (5 atoms): 45 s on 8 vCPUs (Intel Xeon).", "HSE06 band edges of the host in our DFT code (5 atoms): 14 s on 8 vCPUs (AMD EPYC).", "DD-RSH-CAM single point, with a search for lower states, in our DFT code (50 atoms): 342 s on 8 vCPUs (AMD EPYC).", "DD-RSH-CAM relaxation, with a search for lower states, in our DFT code, 4 runs (50 atoms): 187 to 776 s each on 8 vCPUs (AMD EPYC, Intel Xeon).", "DD-RSH-CAM band edges of the host in our DFT code, 2 runs (5 atoms): 8 to 17 s each on 16 vCPUs (AMD EPYC, Intel Xeon).", "DD-RSH-CAM relaxation of the host's own cell in our DFT code (5 atoms): 32 s on 8 vCPUs (AMD EPYC).", "HSE06 single point of a reference in our DFT code, 2 runs (1 to 2 atoms): 15 to 16 s each on 8 vCPUs (AMD EPYC).", "r²SCAN+rVV10 single point, with a search for lower states, in our DFT code, 2 runs (50 atoms): 145 to 154 s each on 8 vCPUs (Intel Xeon).", "r²SCAN+rVV10 single point of a reference in our DFT code, 2 runs (1 to 2 atoms): 4 to 14 s each on 8 vCPUs (AMD EPYC, Intel Xeon)."]}